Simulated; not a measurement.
{"formula": "Cu2ZnO4", "space_group": "Fd-3m", "property": "refractive index and optical absorption", "method": {"name": "r²SCAN by independent particles, moved to HSE06's gap, without excitons, local fields, phonons or spin–orbit coupling", "program": "dft", "known_error": "We have no test on magnets, and in our tests on 54 other crystals with direct gaps over 1.2 eV, it missed the refractive index measured below the gap by 3% on average."}, "notes": ["HSE06 can hold up moments and open a false gap in a compound of more than divalent copper that is really a metal.", "The onsets share the error of HSE06's gap. In our tests on nine magnetic oxides of copper, HSE06's gap was always wider than the measured one, by 1.4 eV on average.", "Coordinates of k are in the reciprocal axes of the conventional cell.", "The remaining notes are on the crystal's structure and ground state.", "A non-collinear magnetic order, of which none was calculated, may be lower.", "r²SCAN can choose the wrong magnetic order, or give one to a crystal that really has none."], "caution": "Some of these results are doubtful; see the notes after them.", "structure": {"origin_choice": 2, "cell": {"a": 8.268}, "sites": [["Cu", "16c", 0, 0, 0], ["Zn", "8b", 0.375, 0.375, 0.375], ["O", "32e", 0.239, 0.239, 0.239]], "relaxed_in": "r²SCAN", "starting_structure": "a calculated one from the Materials Project"}, "values": {"refractive_index_at_long_wavelengths": 2.67, "electronic_permittivity": 7.12, "refractive_index_at_589_nm": 3.18, "abbe_number": null, "onset_of_direct_absorption_at_1_per_μm_eV": 2.4, "onset_above_band_gap_eV": 0.79, "onset_of_direct_absorption_at_10_per_μm_eV": 2.52, "direct_absorption_at_589_nm_per_μm": 0, "efficiency_of_an_ideal_solar_cell_0.5_μm_thick_by_direct_absorption_percent": 10.4}, "ground_state": {"method": "r²SCAN", "program": "dft", "energy_above_hull_meV_per_atom": 0, "magnetic_order": "ferromagnetic"}, "notes_on_the_results": {"notes": ["Every transition is moved up by 1.09 eV, which makes the least direct gap 2.13 eV, as in HSE06. The band gap in HSE06 is 1.61 eV, and without phonons nothing is absorbed between the two.", "The transition across r²SCAN's least direct gap, at a point near k = (0.75, 0, 0), is weak: its Kane energy 2|p|²/m is 0.02 eV, as a mean over polarisations. That is summed over the 2 transitions within about 0.03 eV of the lowest. The first transition at that point whose mean Kane energy is 1 eV or more lies 0.47 eV higher.", "Up to 9 eV, the mean ε₂, smoothed, has peaks of 13 at 3.0 eV, 12 at 3.7 eV and 3.3 at 6.3 eV.", "The index rises by 0.8005 from 656 to 486 nm, for an Abbe number of 2.7, which doesn't count, since the crystal absorbs at or near those wavelengths.", "Sunlight (AM1.5G) offers 25.2 mA/cm² above the band gap of 1.61 eV, of which a film 500 nm thick on a mirror, with no reflection at its front, absorbs 8.8. With only the radiative loss of a perfect absorber with that gap, a film's efficiency would be 10.4%. That counts only direct absorption. With so indirect a gap a real film also absorbs with a phonon's help, as silicon does, and could be far more efficient. That is as uncertain as the absorption near the edge.", "The shift exceeds the gap that it corrects, so the strength of the absorption near the edge is uncertain. Where that absorption is strong, the index is uncertain too, even at long wavelengths. In a magnet one shift for all transitions is crude, and those within an ion's own shell, which colour many such crystals, are missing.", "The remaining notes are on the crystal's structure and ground state.", "Without a U, the gap in r²SCAN of a compound with moments on an open d shell can be several times too narrow."]}, "run_times": {"this_property": ["HSE06 single point with band energies (14 atoms, 4×4×4 k-mesh, bands at 2 k-points, spin-polarised): 35 s on 16 vCPUs (AMD EPYC).", "r²SCAN single point with independent-particle optics, 2 runs (14 atoms, 8×8×8 k-mesh, spin-polarised): 23 s (1 k-point for the optics, 18 empty bands) and 3.9 min (35 empty bands) on 4 vCPUs (AMD EPYC).", "Together these used 27 vCPU-minutes."]}}